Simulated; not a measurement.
{"formula": "Ca3SiO", "space_group": "Pnma", "property": "point defect", "of": {"defect": "interstitial H"}, "method": {"name": "DD-RSH-CAM supercell at one k-point, with the atoms held where r²SCAN left them after a search in PBEsol, and corrected for its size", "program": "VASP 6.6.1, with our DFT code for the band gap and the permittivities, and pydefect 0.10.1 for the correction", "known_error": "Hydrogen's levels were 0.13 eV from measured ones on average in eight semiconductors."}, "notes": ["Those differ slightly, which adds to the error of any difference between the runs, and can by itself fail a check.", "Only its likeliest places were calculated, so a lower one may have been missed. Only the nearest neighbours are listed, so longer bonds may be left out."], "caution": "Some of these results are doubtful; see the notes after them.", "values": {"host_band_gap_eV": 0.54, "stable_charges": [1, 0], "transition_levels": [{"charges": "+1/0", "above_valence_band_eV": 0.54, "below_conduction_band_eV": 0.0, "kind": "shallow donor"}]}, "structure": {"cell": {"a": 6.638, "b": 9.396, "c": 6.656}, "sites": [["Ca", "4c", -0.0016, 0.25, 0.035], ["Ca", "8d", 0.2366, 0.5177, 0.2634], ["Si", "4c", 0.0055, 0.25, 0.5009], ["O", "4a", 0, 0, 0]], "relaxed_in": "r²SCAN", "starting_structure": "a measured one from the Crystallography Open Database"}, "ground_state": {"method": "r²SCAN", "program": "our DFT code", "energy_above_hull_meV_per_atom": 0, "magnetic_order": "none"}, "notes_on_the_results": {"notes": ["Charges from +1 to −1 were calculated, in a supercell of 80 atoms whose images lie 13.3 Å apart. There, at one mean-value k-point, away from Γ, VASP relaxed twelve defect structures with PBEsol, and then, with r²SCAN, the best at each charge that the defect held. A relaxation stops, often at its first step in the second functional, once it is predicted to gain under 4 meV more in the first or 8 meV in the second, and that gain is counted. One that runs out of steps may have up to 50 meV left. The size correction (after Kumagai and Oba) uses a static permittivity of 28 to 32 by axis, from our DFT code's perturbation theory with r²SCAN. That functional gives this crystal a direct gap of only 0.33 eV, so the permittivity is a rough one, from a coarse k-mesh that avoids the points of high symmetry.", "VASP then ran DD-RSH-CAM on three of the defect's structures and on the perfect cell, with the atoms held. Those are the states that were stable in r²SCAN or might become so, and the hybrid hasn't tested any other charge. The valence-band top is the perfect cell's highest level, moved by r²SCAN's step from its k-point to the true top, and the gap of 0.5 eV is DD-RSH-CAM's by our DFT code. DD-RSH-CAM's share of exact exchange falls from 100% at short range to 7% at long range, which is the inverse of the crystal's electronic permittivity, and is half way between at 0.4 Å.", "As the Fermi level rises through the gap, the defect's charge goes from +1 to 0. (+1/0) is shallow: no deeper state of its electron was found, and a hydrogen-like model with a calculated band mass of 0.18 free-electron masses binds it by under 0.01 eV. No negative state was found to be stable in the gap (though the crossing (+1/−1) lies only 0.02 eV inside the conduction band).", "Counting from the valence-band top, the study from r²SCAN's energies, in HSE06's gap of 0.6 eV, has (+1/−1) at 0.58 eV. That puts (+1/−1) 0.04 eV below HSE06's conduction-band bottom.", "At a charge of +1, it has 1 Si at 1.60 Å.", "A shallow level's depth isn't the hybrid's own, since the model takes its mass and permittivity from the study in r²SCAN. In our tests on nine oxides of Zn, Cd or main-group metals, DD-RSH-CAM's gap was always wider than the measured one, by 0.7 eV on average. So this gap may be too wide, and levels may lie nearer one edge or both than is given.", "The remaining notes are on the crystal's structure and ground state.", "In r²SCAN, a gap as narrow as this crystal's is often half the real one, or less."]}, "run_times": {"this_property": ["Our DFT code, r²SCAN DFPT permittivity and Born charges with their ground state (20 atoms, 96 k-points, 968-point k-mesh for the density and further k-points of its own for the field's response): 5.1 min on 16 vCPUs (AMD EPYC).", "Our DFT code, RPA@r²SCAN dielectric matrix at one q-point with its ground state (20 atoms, 2 k-points, 1,732 empty bands, 150 eV screening cutoff): 73 s on 16 vCPUs (AMD EPYC).", "Our DFT code, DD-RSH-CAM single point (20 atoms, 32 k-points): 3.5 min on 16 vCPUs (AMD EPYC).", "Our DFT code, r²SCAN single point (20 atoms, 24 k-points): 11 s on 4 vCPUs (AMD EPYC).", "Our DFT code, HSE06 single point (20 atoms, 32 k-points): 1.8 min on 16 vCPUs (AMD EPYC).", "Our DFT code, r²SCAN single point with band energies (20 atoms, 54 k-points, bands at 4 k-points): 20 s on 4 vCPUs (AMD EPYC).", "Our DFT code, r²SCAN DFPT permittivity and Born charges with their ground state (20 atoms, 24 k-points): 2.4 min on 16 vCPUs (AMD EPYC).", "Our DFT code, r²SCAN DFPT Γ-point phonons with their ground state (20 atoms, 24 k-points): 23 min on 16 vCPUs (AMD EPYC).", "pydefect, finite-size charge corrections, 14 runs: 2 to 4 s each on 4 vCPUs, summing to 37 s.", "Its runs, timed or not, include those on the perfect crystal, and the semilocal search for the defect's structures."]}}